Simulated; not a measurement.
{"formula": "FrLiAm2O4", "space_group": "Cmcm", "property": "relaxed structure and formation energy", "method": {"name": "r²SCAN", "program": "dft", "known_error": "On compounds of Pa to Cm in our tests, with or without rVV10, it missed over 50 measured formation enthalpies by 0.07 to 0.08 eV per atom and 147 volumes by 2.2% on average."}, "notes": ["DFT took every step of the relaxation. No distortion of lower symmetry was looked for, except any that an order of spins or orbitals brings, so the crystal may be unstable against one.", "The values with spin–orbit coupling rest on a further run, with no atom moved and the spins started along c. All the others leave it out. With Pa to Cm we haven't tested the coupling's effect on the formation energy against measurement, and it can differ much between functionals and between programs.", "The hull is built from a list of measured and predicted phases of these elements, in the same method. Most of those were relaxed by a learned potential and then loosely by DFT, which in a few left the potential's cell as it was.", "The density takes Am's mass number as 243.", "A label such as O1 counts that element's sites, in the structure's order.", "Our list of phases has no other structure of this formula, so none was compared.", "Nearly all the compounds of Am and Fr from which the hull is built are copies of like elements' compounds, so a missing competing phase is likelier than usual.", "A partly filled 5f shell has several states in r²SCAN, and a calculation can end in one that is up to 0.1 eV per atom above the lowest, with another gap and another ranking of the magnetic orders. In our tests, r²SCAN's volumes for metals with moments on americium ran from 4 to 15% too large. In our tests against measurement, r²SCAN bound trivalent americium too weakly, by about 0.8 eV for each Am atom, and tetravalent by 0.4. So it can make americium divalent where it really isn't.", "The moments on americium are the spins alone, without the orbital moment. In trivalent americium, the usual kind, the orbital moment cancels the spin, so americium may really have no moment.", "Francium and americium have no stable isotopes, so this crystal is radioactive.", "Without a U, r²SCAN can turn an insulating oxide or halide with moments into a metal.", "r²SCAN can give a metal moments that are too large, or that the real one lacks, and can choose the wrong order."], "caution": "Some of these results are doubtful; see the notes after them.", "structure": {"cell": {"a": 3.639, "b": 12.317, "c": 11.917}, "sites": [["Fr", "4c", 0, 0.1002, 0.25], ["Li", "4c", 0, 0.8209, 0.25], ["Am", "8f", 0, 0.3682, 0.0551], ["O", "4a", 0, 0, 0], ["O", "4c", 0, 0.3856, 0.25], ["O", "8f", 0, 0.2387, 0.5955]], "relaxed_in": "r²SCAN", "before_relaxation": {"source": "a guess, made by putting other elements into another crystal's structure, with its cell estimated from like compounds, by learned potentials and a fit to DFT's volumes", "space_group": "Cmcm", "cell": {"a": 3.639, "b": 12.327, "c": 12.014}, "sites": [["Fr", "4c", 0, 0.0986, 0.25], ["Li", "4c", 0, 0.8168, 0.25], ["Am", "8f", 0, 0.3654, 0.0572], ["O", "4a", 0, 0, 0], ["O", "4c", 0, 0.3898, 0.25], ["O", "8f", 0, 0.2471, 0.5986]]}}, "values": {"formation_energy_eV_per_atom": -2.593, "energy_above_hull_meV_per_atom": 0, "band_gap_eV": 0.0, "states_at_fermi_level_per_eV_per_atom": 0.23, "unenhanced_sommerfeld_coefficient_mJ_per_K2_per_mol_of_atoms": 0.54, "density_g_per_cm3": 9.7, "volume_Å3_per_atom": 16.69, "magnetic_order": "ferromagnetic", "kind_of_order_is_decided_in_this_method": true, "net_moment_μB_per_formula_unit": 12.0, "formation_energy_with_spin_orbit_eV_per_atom": -2.642, "band_gap_with_spin_orbit_eV": 0.0, "states_at_fermi_level_with_spin_orbit_per_eV_per_atom": 0.26, "dimensions_of_bonding": 3, "is_polar": false, "nearest_neighbours_Å": {"Li–O": 1.98, "Am–O": 2.3, "Fr–O": 3.21}, "neighbours": {"Fr": "8 O (2 at 3.21, 2 at 3.22 and 4 at 3.26 Å) and 2 Li at 3.27 Å [1 more O at 3.51 Å]", "Li": "4 O (2 at 1.98 and 2 at 1.99 Å) [LiO₄, with angles of 99, 133 and 137°]", "Am": "6 O at 2.30 to 2.53 Å", "O1": "4 Am at 2.53 Å and 2 Fr at 3.22 Å", "O2": "2 Li at 1.99 Å (133° apart), 2 Am at 2.33 Å and 2 Fr at 3.21 Å", "O3": "1 Li at 1.98 Å, 3 Am (2 at 2.30 and 1 at 2.40 Å) and 2 Fr at 3.26 Å"}, "shortest_distances_of_other_pairs_Å": {"Li–Am": 3.01, "Am–Am": 3.5, "Fr–Fr": 3.64, "Li–Li": 3.64}, "lowest_mixture_of_other_formulas": [{"formula": "Fr2Am3O6", "space_group": "C2/m", "share_of_atoms": 0.458, "formation_energy_eV_per_atom": -2.645, "structure_is_by_analogy": true}, {"formula": "Am2O3", "space_group": "Ia-3", "share_of_atoms": 0.312, "formation_energy_eV_per_atom": -3.215}, {"formula": "Li2O", "space_group": "Fm-3m", "share_of_atoms": 0.188, "formation_energy_eV_per_atom": -1.982, "structure_is_from": "the Materials Project"}, {"formula": "Fr", "share_of_atoms": 0.042}], "energy_above_that_mixture_meV_per_atom": -4}, "notes_on_the_results": {"notes": ["The states at the Fermi level are averaged over about 0.1 eV. Its bands overlap so little that this average may be what gives it most of them, so they and the Sommerfeld coefficient are only rough.", "Through its 4 O, Li shares edges with 4 Am, and corners with 2 Li (Li–O–Li 133°) and 2 Am. Through its 6 O, Am shares edges with 2 Li and 5 Am, and corners with 1 Li and 3 Am (Am–O–Am 169 to 180°). That count leaves out Fr.", "The formation energy is relative to bcc Fr (a calculated form, as the solid has never been made), bcc Li, distorted double hcp Am (antiferromagnetic in r²SCAN, unlike the real metal) and O₂ molecules.", "The relaxed crystal is itself among the listed phases, one built by analogy with a form of CsLiNd₂O₄.", "Any gap is under 0.05 eV, as the valence and conduction bands touch or nearly do. They are at most 0.01 eV apart. DFT can miss strong correlation in the 5f bands of americium, so the real states at the Fermi level may be quite different.", "With spin–orbit coupling any gap is at most 0.01 eV."]}, "run_times": {"relaxation_and_ground_state": ["r²SCAN single point, 5 runs (16 atoms, spin-polarised): from 76 s (80 k-points, light settings) to 2.3 min (48 k-points) on 4 vCPUs (Intel Xeon), summing to 9.6 min.", "r²SCAN single point, 12 runs (spin-polarised): from 20 s (16 atoms, 80 k-points, light settings) to 2.0 min (16 atoms, 324 k-points) on 16 vCPUs (Intel Xeon), summing to 11 min.", "r²SCAN relaxation (16 atoms, 180 k-points, spin-polarised, 8 steps): 10 min on 16 vCPUs (Intel Xeon).", "r²SCAN single point with band energies, 4 runs (16 atoms, 324 k-points, spin-polarised): from 85 s (bands at 14 k-points) to 2.1 min (bands at 11 k-points) on 16 vCPUs (Intel Xeon), summing to 6.9 min.", "r²SCAN single point with density of states (16 atoms, 96 k-points, 768-point k-mesh for the density of states, spin-polarised): 75 s on 16 vCPUs (Intel Xeon).", "r²SCAN+SOC single point with density of states (16 atoms, 96 k-points, 768-point k-mesh for the density of states): 14 min on 16 vCPUs (Intel Xeon).", "r²SCAN+SOC single point with band energies (16 atoms, 96 k-points, bands at 16 k-points): 6.3 min on 16 vCPUs (Intel Xeon).", "Together these used 14 vCPU-hours."]}}